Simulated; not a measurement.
{"formula": "NbCoAu", "space_group": "I4mm", "property": "altermagnetism and spin splitting", "method": {"name": "r²SCAN", "program": "dft", "known_error": "Its classing of a given order agreed with a second analysis for all 137 antiferromagnets in our tests, so it is as sure as the calculated order and structure."}, "notes": ["In the calculated order, spins are opposed in half of the Co–Co pairs at 3.27 Å and in all at 4.62 Å. The real crystal's pattern can be another.", "The values leave out spin–orbit coupling.", "The remaining notes are on the crystal's structure and ground state.", "r²SCAN puts the magnetic metals Cr, Fe and Co too low in energy beside many of their compounds, so one that has been made can seem unstable, most of all where that element is among its competing phases.", "r²SCAN can give a metal moments that are too large, or that the real one lacks, and can choose the wrong order."], "caution": "The crystal's structure or ground state is in some doubt; see the notes after the results.", "values": {"is_altermagnet": false, "largest_spin_moment_within_a_sphere_μB": 1.37}, "structure": {"cell": {"a": 3.268, "c": 8.613}, "sites": [["Nb", "2a", 0, 0, 0], ["Co", "2a", 0, 0, 0.3562], ["Au", "2a", 0, 0, 0.6837]], "relaxed_in": "r²SCAN", "starting_structure": "a calculated one from the Alexandria database"}, "ground_state": {"method": "r²SCAN", "program": "dft", "energy_above_hull_meV_per_atom": 62, "magnetic_order": "antiferromagnetic"}, "notes_on_the_results": {"notes": ["It isn't an altermagnet, since a translation takes one spin's atoms to the other's, which makes the two spins' bands the same at every k-point. None of the orders that were searched is one.", "The remaining notes are on the crystal's structure and ground state.", "In its magnetic order, a distortion strains the crystal by up to 1.6%, which is averaged out in the structure that is given."]}}